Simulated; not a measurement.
{"material": "amorphous In₀.₈Nb₀.₂O₁.₇ on Si", "family": "amorphous insulators on silicon, germanium and other cubic channels", "design": {"channel": "Si", "host": "In", "guest": "Nb", "share": 0.2, "nitrogen": 0}, "what": "one periodic stack of amorphous In₀.₈Nb₀.₂O₁.₇ and Si(001), with two interfaces", "formula": "In37Nb9O94Si88", "method": "A stack is periodic, with two abrupt interfaces on Si(001), and has no native oxide, interlayer, hydrogen or fixed charge. The insulator has just enough extra anions to take the electrons of the faces' cut bonds. The insulator was melted and quenched between the faces by the learned potential PET-MAD, with every mass set to 25 u, under restraints that keep the channel whole, its back bonds free of anions, the anions apart and the film unpolarised. Then r²SCAN relaxed it for up to about eight steps at one k-point, with the channel's inner planes held, and lined up the two sides by the potentials at their atoms. The insulator's edges are medians over 6 cells of the glass alone, which PET-MAD quenched and r²SCAN relaxed. They are from PBE0 with 1/ε∞ of exact exchange, in one snapshot of PET-MAD's zero-point and 300 K vibrations. The channel's edges are HSE06's at r²SCAN's lattice, with the valence edge raised as spin–orbit coupling raises r²SCAN's. The code is our DFT code, but for the channel's lattice and spin–orbit shift and the glass's ε∞, which are VASP's.", "check_against_measurements": {"summary": "This method failed its check, against internal photoemission from one group on 12 channels and photoemission from seven groups on silicon. Between channels, a change in the insulator's conduction edge over the channel's valence edge was 0.68 eV off (root mean square), where 0.5 was allowed and predicting no change gives 0.70. A change of insulator was 0.69 eV off for electrons, against 0.64, and 0.87 for holes, against 0.92. Without silica, both were about twice as far off as predicting no change. Against internal photoemission, the conduction edges of insulators other than silica lay 0.5 eV too low on silicon, on average, and 0.5 eV too high on germanium. Barriers for holes were 0.7 eV too high on average, and Al₂O₃'s and HfO₂'s on silicon 0.9 to 2.3 eV too high. Nine of the alloy channels weren't compared, SiGe among them. The channel's gap, which the barrier for electrons subtracts, is unchecked, as are the density, the permittivity and the bonds.", "properties": {}}, "caveats": ["The potential feels no long-range field, and it sets where the ions near the interface end up, and so the interface's dipole. Melting eight pairs again in r²SCAN moved their mean barriers by up to 0.7 eV, and the standard errors leave that out.", "A stack has a gap if r²SCAN gives it over 0.3 eV at its one k-point. The others are averaged in, and the mean is unsound if they are the majority.", "By our own rule, a cell is partly crystallised if its cations' strongest Bragg peak is over half a perfect crystal's. Glassy ones have 0.15 to 0.4 of it, and some lie between.", "The hybrid's gaps of these glasses can miss those of real films by about 2 eV either way. Silica's is 9.9 eV against a measured 8.9 (Afanas'ev and Stesmans, 2000)."], "this_stack": {"electron_barrier_ev": null, "hole_barrier_ev": null, "r2scan_gap_at_one_k_point_ev": 0.049}, "mean_of_all_stacks": {"electron_barrier_ev": null, "hole_barrier_ev": null, "percent_with_a_gap": 20.0}, "partly_crystallised": false, "strongest_bragg_peak_of_the_cations": 0.219, "mean_atom_of_the_channel_faces": {"bonds_to_insulator_anions": 2.125, "bonds_to_insulator_cations": 0.0, "bonds_along_the_face": 0.0, "share_with_under_four_bonds": 0.0}, "largest_force_left_ev_angstrom": 0.335, "quench_ps": 14.4, "structure_from_learned_potential": {"lattice_angstrom": [[10.88, 0.0, 0.0], [0.0, 10.88, 0.0], [0.0, 0.0, 32.092]], "sites_fractional": [["Si", 0.9813, 0.9751, 0.4253], ["Si", 0.2609, 0.2807, 0.43], ["Si", 0.9715, 0.465, 0.4305], ["Si", 0.2674, 0.7624, 0.4204], ["Si", 0.465, 0.9816, 0.4327], ["Si", 0.7585, 0.2603, 0.4254], ["Si", 0.4744, 0.4866, 0.424], ["Si", 0.7758, 0.7683, 0.4218], ["Si", 0.1188, 0.3744, 0.3836], ["Si", 0.3683, 0.1285, 0.3875], ["Si", 0.1214, 0.8716, 0.3809], ["Si", 0.3763, 0.6251, 0.3777], ["Si", 0.6222, 0.3756, 0.3832], ["Si", 0.8747, 0.1233, 0.3831], ["Si", 0.6196, 0.8802, 0.3863], ["Si", 0.8797, 0.6172, 0.3834], ["Si", 0.9998, 0.2472, 0.34], ["Si", 0.2489, 0.0025, 0.341], ["Si", 0.9993, 0.7447, 0.3392], ["Si", 0.2446, 0.4983, 0.3393], ["Si", 0.497, 0.2474, 0.3415], ["Si", 0.7464, 0.0003, 0.3409], ["Si", 0.5048, 0.7534, 0.3393], ["Si", 0.7478, 0.4998, 0.3402], ["Si", 0.125, 0.125, 0.2966], ["Si", 0.375, 0.375, 0.2966], ["Si", 0.125, 0.625, 0.2966], ["Si", 0.375, 0.875, 0.2966], ["Si", 0.625, 0.125, 0.2966], ["Si", 0.875, 0.375, 0.2966], ["Si", 0.625, 0.625, 0.2966], ["Si", 0.875, 0.875, 0.2966], ["Si", 0.0, 0.0, 0.2543], ["Si", 0.25, 0.25, 0.2543], ["Si", 0.0, 0.5, 0.2543], ["Si", 0.25, 0.75, 0.2543], ["Si", 0.5, 0.0, 0.2543], ["Si", 0.75, 0.25, 0.2543], ["Si", 0.5, 0.5, 0.2543], ["Si", 0.75, 0.75, 0.2543], ["Si", 0.125, 0.375, 0.2119], ["Si", 0.375, 0.125, 0.2119], ["Si", 0.125, 0.875, 0.2119], ["Si", 0.375, 0.625, 0.2119], ["Si", 0.625, 0.375, 0.2119], ["Si", 0.875, 0.125, 0.2119], ["Si", 0.625, 0.875, 0.2119], ["Si", 0.875, 0.625, 0.2119], ["Si", 0.0, 0.25, 0.1695], ["Si", 0.25, 0.0, 0.1695], ["Si", 0.0, 0.75, 0.1695], ["Si", 0.25, 0.5, 0.1695], ["Si", 0.5, 0.25, 0.1695], ["Si", 0.75, 0.0, 0.1695], ["Si", 0.5, 0.75, 0.1695], ["Si", 0.75, 0.5, 0.1695], ["Si", 0.125, 0.125, 0.1271], ["Si", 0.375, 0.375, 0.1271], ["Si", 0.125, 0.625, 0.1271], ["Si", 0.375, 0.875, 0.1271], ["Si", 0.625, 0.125, 0.1271], ["Si", 0.875, 0.375, 0.1271], ["Si", 0.625, 0.625, 0.1271], ["Si", 0.875, 0.875, 0.1271], ["Si", 0.0018, 0.0008, 0.0863], ["Si", 0.2503, 0.2458, 0.0813], ["Si", 0.0019, 0.4997, 0.0818], ["Si", 0.2504, 0.7483, 0.0842], ["Si", 0.4994, 0.0037, 0.0836], ["Si", 0.7501, 0.2475, 0.0858], ["Si", 0.4989, 0.5032, 0.0853], ["Si", 0.7502, 0.7461, 0.0828], ["Si", 0.126, 0.3715, 0.0371], ["Si", 0.3792, 0.1224, 0.0363], ["Si", 0.1363, 0.8892, 0.0457], ["Si", 0.3751, 0.622, 0.0405], ["Si", 0.6254, 0.3758, 0.0473], ["Si", 0.8674, 0.1136, 0.0441], ["Si", 0.6231, 0.8759, 0.0424], ["Si", 0.877, 0.6244, 0.0374], ["Si", 0.9587, 0.2613, 0.0031], ["Si", 0.3111, 0.9913, 0.9774], ["Si", 0.9972, 0.7827, 0.005], ["Si", 0.2855, 0.4731, 0.9951], ["Si", 0.5047, 0.2759, 0.9991], ["Si", 0.7714, 0.9691, 0.9983], ["Si", 0.4827, 0.7688, 0.0008], ["Si", 0.8269, 0.498, 0.9765], ["O", 0.3063, 0.8141, 0.8009], ["In", 0.8682, 0.2139, 0.5811], ["O", 0.9528, 0.887, 0.6915], ["O", 0.9343, 0.7876, 0.5613], ["O", 0.5902, 0.6243, 0.6802], ["O", 0.3584, 0.8756, 0.4355], ["In", 0.3994, 0.9206, 0.5399], ["In", 0.138, 0.4106, 0.6562], ["O", 0.0515, 0.7089, 0.63], ["O", 0.0582, 0.1438, 0.8658], ["O", 0.1557, 0.2454, 0.7628], ["O", 0.3804, 0.5687, 0.7366], ["O", 0.8745, 0.8737, 0.4358], ["O", 0.6859, 0.1905, 0.4611], ["O", 0.0457, 0.4355, 0.8734], ["O", 0.885, 0.8737, 0.9898], ["In", 0.1074, 0.4147, 0.5242], ["O", 0.2611, 0.8639, 0.8855], ["O", 0.847, 0.3623, 0.9976], ["In", 0.9718, 0.2686, 0.7406], ["O", 0.2999, 0.5287, 0.6318], ["In", 0.7349, 0.755, 0.8174], ["Nb", 0.665, 0.4489, 0.5727], ["O", 0.2015, 0.2545, 0.4758], ["In", 0.7041, 0.0743, 0.827], ["O", 0.0078, 0.2565, 0.5377], ["O", 0.1583, 0.528, 0.7843], ["O", 0.7898, 0.6486, 0.6214], ["O", 0.8215, 0.4087, 0.6034], ["O", 0.8524, 0.5978, 0.8058], ["O", 0.6003, 0.0771, 0.6993], ["O", 0.3933, 0.0483, 0.9384], ["O", 0.0838, 0.5496, 0.6988], ["O", 0.6021, 0.3635, 0.6939], ["O", 0.1935, 0.7933, 0.7041], ["In", 0.9676, 0.074, 0.6683], ["O", 0.2939, 0.7564, 0.5465], ["In", 0.2553, 0.1285, 0.6116], ["Nb", 0.7238, 0.7349, 0.6721], ["O", 0.1772, 0.9878, 0.9536], ["O", 0.3693, 0.3835, 0.4366], ["In", 0.1905, 0.9833, 0.7895], ["O", 0.7539, 0.69, 0.878], ["In", 0.9782, 0.547, 0.7574], ["O", 0.9798, 0.2912, 0.6733], ["Nb", 0.1047, 0.8156, 0.9109], ["O", 0.4847, 0.0248, 0.4815], ["O", 0.5041, 0.2261, 0.8769], ["O", 0.2975, 0.3421, 0.8317], ["In", 0.2271, 0.69, 0.76], ["O", 0.9523, 0.05, 0.6062], ["O", 0.7903, 0.0769, 0.5435], ["O", 0.787, 0.5664, 0.54], ["O", 0.4192, 0.2641, 0.7588], ["O", 0.5516, 0.7974, 0.797], ["In", 0.5459, 0.6612, 0.7469], ["O", 0.4507, 0.8136, 0.7072], ["O", 0.0279, 0.7357, 0.7554], ["In", 0.9569, 0.9299, 0.7606], ["In", 0.913, 0.101, 0.9096], ["In", 0.1019, 0.3044, 0.8319], ["O", 0.2462, 0.0437, 0.5529], ["O", 0.7643, 0.4232, 0.8574], ["O", 0.5646, 0.7327, 0.9617], ["In", 0.2901, 0.4073, 0.7633], ["O", 0.9893, 0.224, 0.954], ["O", 0.5478, 0.4426, 0.6152], ["In", 0.6535, 0.3397, 0.9038], ["In", 0.5576, 0.9395, 0.742], ["O", 0.5087, 0.5571, 0.4667], ["In", 0.5657, 0.1111, 0.6314], ["In", 0.2843, 0.1701, 0.7131], ["Nb", 0.0271, 0.7293, 0.6865], ["O", 0.1659, 0.0738, 0.6693], ["O", 0.3922, 0.045, 0.657], ["O", 0.5173, 0.4728, 0.8933], ["In", 0.3608, 0.3802, 0.8955], ["O", 0.6949, 0.809, 0.5486], ["In", 0.5738, 0.0718, 0.919], ["O", 0.9831, 0.9276, 0.9023], ["In", 0.4526, 0.478, 0.6746], ["In", 0.0872, 0.3915, 0.9332], ["In", 0.6011, 0.6329, 0.9112], ["Nb", 0.4131, 0.8517, 0.8484], ["In", 0.7828, 0.3586, 0.668], ["O", 0.2273, 0.6806, 0.4593], ["O", 0.8111, 0.9285, 0.8056], ["O", 0.7294, 0.7019, 0.4639], ["O", 0.0305, 0.5018, 0.4742], ["Nb", 0.7613, 0.424, 0.7984], ["O", 0.9017, 0.0984, 0.7298], ["O", 0.5539, 0.5693, 0.5474], ["O", 0.052, 0.6987, 0.8755], ["O", 0.2934, 0.354, 0.6939], ["O", 0.6432, 0.3073, 0.5446], ["O", 0.423, 0.2274, 0.6074], ["Nb", 0.3243, 0.8965, 0.6797], ["O", 0.4591, 0.7142, 0.873], ["O", 0.061, 0.5467, 0.5721], ["In", 0.1166, 0.1176, 0.5129], ["O", 0.4925, 0.78, 0.5031], ["O", 0.7149, 0.8781, 0.6404], ["Nb", 0.9069, 0.6331, 0.578], ["O", 0.312, 0.0464, 0.838], ["O", 0.5823, 0.236, 0.9574], ["O", 0.1824, 0.309, 0.6029], ["O", 0.3983, 0.3753, 0.9849], ["O", 0.5531, 0.9576, 0.8647], ["O", 0.2307, 0.2668, 0.9174], ["O", 0.7379, 0.0218, 0.9521], ["O", 0.2885, 0.474, 0.5348], ["O", 0.8664, 0.6569, 0.6964], ["In", 0.6238, 0.1202, 0.5171], ["O", 0.7455, 0.1588, 0.8837], ["O", 0.8621, 0.3634, 0.4394], ["In", 0.4232, 0.19, 0.8194], ["O", 0.3652, 0.8545, 0.9868], ["O", 0.0737, 0.7394, 0.9634], ["In", 0.3568, 0.6269, 0.5023], ["O", 0.7041, 0.491, 0.9475], ["O", 0.2408, 0.5055, 0.9475], ["O", 0.3255, 0.0041, 0.7397], ["O", 0.8347, 0.4165, 0.7325], ["O", 0.6935, 0.7982, 0.7298], ["O", 0.7438, 0.1906, 0.634], ["In", 0.599, 0.2261, 0.7377], ["In", 0.3619, 0.3922, 0.5866], ["In", 0.9083, 0.568, 0.875], ["O", 0.7123, 0.256, 0.7912], ["O", 0.938, 0.5194, 0.9429], ["O", 0.5381, 0.0249, 0.5692], ["In", 0.2181, 0.6746, 0.5967], ["O", 0.6282, 0.5179, 0.7821], ["O", 0.3056, 0.8223, 0.6298], ["Nb", 0.6373, 0.6945, 0.5141], ["In", 0.8106, 0.9278, 0.5833], ["In", 0.2247, 0.0845, 0.8971], ["O", 0.5565, 0.0768, 0.787], ["O", 0.0455, 0.0161, 0.4675], ["O", 0.9487, 0.3672, 0.7968]]}, "structure_after_r2scan": {"lattice_angstrom": [[10.88, 0.0, 0.0], [0.0, 10.88, 0.0], [0.0, 0.0, 32.092]], "sites_fractional": [["Si", 0.9812, 0.9732, 0.4234], ["Si", 0.2658, 0.2799, 0.4281], ["Si", 0.9744, 0.4659, 0.4318], ["Si", 0.2642, 0.7649, 0.4198], ["Si", 0.4621, 0.984, 0.4303], ["Si", 0.7606, 0.2622, 0.4244], ["Si", 0.4745, 0.4893, 0.4236], ["Si", 0.7739, 0.7713, 0.4191], ["Si", 0.1199, 0.3761, 0.3839], ["Si", 0.3698, 0.1304, 0.3851], ["Si", 0.1207, 0.8718, 0.3789], ["Si", 0.375, 0.6268, 0.3775], ["Si", 0.6229, 0.3786, 0.3828], ["Si", 0.8757, 0.1241, 0.3823], ["Si", 0.6178, 0.8829, 0.385], ["Si", 0.8814, 0.6173, 0.3838], ["Si", 0.0008, 0.2487, 0.3401], ["Si", 0.2496, 0.0028, 0.3402], ["Si", 0.9985, 0.7438, 0.3389], ["Si", 0.2451, 0.4988, 0.3394], ["Si", 0.4991, 0.2496, 0.3409], ["Si", 0.7471, 0.0012, 0.3405], ["Si", 0.5039, 0.7537, 0.3393], ["Si", 0.7497, 0.5007, 0.3402], ["Si", 0.125, 0.125, 0.2966], ["Si", 0.375, 0.375, 0.2966], ["Si", 0.125, 0.625, 0.2966], ["Si", 0.375, 0.875, 0.2966], ["Si", 0.625, 0.125, 0.2966], ["Si", 0.875, 0.375, 0.2966], ["Si", 0.625, 0.625, 0.2966], ["Si", 0.875, 0.875, 0.2966], ["Si", 0.0, 0.0, 0.2543], ["Si", 0.25, 0.25, 0.2543], ["Si", 0.0, 0.5, 0.2543], ["Si", 0.25, 0.75, 0.2543], ["Si", 0.5, 0.0, 0.2543], ["Si", 0.75, 0.25, 0.2543], ["Si", 0.5, 0.5, 0.2543], ["Si", 0.75, 0.75, 0.2543], ["Si", 0.125, 0.375, 0.2119], ["Si", 0.375, 0.125, 0.2119], ["Si", 0.125, 0.875, 0.2119], ["Si", 0.375, 0.625, 0.2119], ["Si", 0.625, 0.375, 0.2119], ["Si", 0.875, 0.125, 0.2119], ["Si", 0.625, 0.875, 0.2119], ["Si", 0.875, 0.625, 0.2119], ["Si", 0.0, 0.25, 0.1695], ["Si", 0.25, 0.0, 0.1695], ["Si", 0.0, 0.75, 0.1695], ["Si", 0.25, 0.5, 0.1695], ["Si", 0.5, 0.25, 0.1695], ["Si", 0.75, 0.0, 0.1695], ["Si", 0.5, 0.75, 0.1695], ["Si", 0.75, 0.5, 0.1695], ["Si", 0.125, 0.125, 0.1271], ["Si", 0.375, 0.375, 0.1271], ["Si", 0.125, 0.625, 0.1271], ["Si", 0.375, 0.875, 0.1271], ["Si", 0.625, 0.125, 0.1271], ["Si", 0.875, 0.375, 0.1271], ["Si", 0.625, 0.625, 0.1271], ["Si", 0.875, 0.875, 0.1271], ["Si", 0.0043, 0.9991, 0.0865], ["Si", 0.2503, 0.2461, 0.0815], ["Si", 0.0024, 0.5006, 0.0817], ["Si", 0.2511, 0.7489, 0.0843], ["Si", 0.5009, 0.0029, 0.0839], ["Si", 0.7542, 0.2439, 0.0865], ["Si", 0.4976, 0.5045, 0.0854], ["Si", 0.7524, 0.7456, 0.0826], ["Si", 0.1274, 0.373, 0.0374], ["Si", 0.3787, 0.122, 0.0375], ["Si", 0.1445, 0.8953, 0.0456], ["Si", 0.3751, 0.6238, 0.0402], ["Si", 0.6189, 0.3648, 0.0503], ["Si", 0.873, 0.1145, 0.0442], ["Si", 0.6268, 0.8778, 0.0428], ["Si", 0.8841, 0.6293, 0.0367], ["Si", 0.9609, 0.2649, 0.0037], ["Si", 0.3145, 0.9938, 0.9784], ["Si", 0.0036, 0.7871, 0.0056], ["Si", 0.2846, 0.4752, 0.9954], ["Si", 0.5031, 0.2777, 0.9994], ["Si", 0.7767, 0.9719, 0.9993], ["Si", 0.4865, 0.7705, 0.0019], ["Si", 0.8325, 0.5007, 0.9769], ["O", 0.3049, 0.816, 0.8021], ["In", 0.863, 0.2019, 0.5752], ["O", 0.9833, 0.9119, 0.6928], ["O", 0.8991, 0.752, 0.5794], ["O", 0.5718, 0.6215, 0.6842], ["O", 0.3542, 0.8803, 0.4323], ["In", 0.3975, 0.9281, 0.5373], ["In", 0.1227, 0.4188, 0.6521], ["O", 0.1077, 0.7652, 0.6288], ["O", 0.0688, 0.1415, 0.8662], ["O", 0.1352, 0.2565, 0.7606], ["O", 0.3757, 0.5691, 0.7432], ["O", 0.8726, 0.8746, 0.4345], ["O", 0.6899, 0.1926, 0.4605], ["O", 0.0521, 0.433, 0.8716], ["O", 0.8891, 0.8754, 0.9904], ["In", 0.0986, 0.41, 0.5291], ["O", 0.259, 0.8794, 0.8842], ["O", 0.8473, 0.365, 0.9994], ["In", 0.9515, 0.284, 0.7377], ["O", 0.3044, 0.5312, 0.6301], ["In", 0.7384, 0.7367, 0.8168], ["Nb", 0.6292, 0.4432, 0.563], ["O", 0.211, 0.2471, 0.4735], ["In", 0.7047, 0.0674, 0.8302], ["O", 0.0051, 0.2444, 0.5337], ["O", 0.138, 0.5238, 0.78], ["O", 0.7611, 0.5739, 0.6282], ["O", 0.7943, 0.3871, 0.5834], ["O", 0.8786, 0.601, 0.809], ["O", 0.5983, 0.069, 0.6947], ["O", 0.3994, 0.0517, 0.9399], ["O", 0.0881, 0.5718, 0.6925], ["O", 0.5962, 0.3624, 0.6905], ["O", 0.2286, 0.7845, 0.7027], ["In", 0.9388, 0.0892, 0.6661], ["O", 0.2976, 0.7657, 0.5484], ["In", 0.2353, 0.1355, 0.6104], ["Nb", 0.721, 0.7118, 0.6715], ["O", 0.1817, 0.993, 0.9543], ["O", 0.3726, 0.3837, 0.4351], ["In", 0.1912, 0.9836, 0.794], ["O", 0.7604, 0.6948, 0.8796], ["In", 0.9688, 0.5752, 0.7507], ["O", 0.9454, 0.3257, 0.6704], ["Nb", 0.1093, 0.8231, 0.9112], ["O", 0.4764, 0.03, 0.4792], ["O", 0.506, 0.2322, 0.8769], ["O", 0.2955, 0.3418, 0.829], ["In", 0.225, 0.6881, 0.7631], ["O", 0.9362, 0.0403, 0.6045], ["O", 0.777, 0.0695, 0.5399], ["O", 0.7559, 0.5671, 0.5347], ["O", 0.4034, 0.2538, 0.7541], ["O", 0.555, 0.803, 0.8022], ["In", 0.5381, 0.6668, 0.7506], ["O", 0.4797, 0.8395, 0.7226], ["O", 0.04, 0.754, 0.7514], ["In", 0.9618, 0.9473, 0.7601], ["In", 0.9205, 0.1044, 0.9094], ["In", 0.0902, 0.3002, 0.8285], ["O", 0.2429, 0.0456, 0.5524], ["O", 0.7714, 0.4333, 0.8602], ["O", 0.5731, 0.7338, 0.964], ["In", 0.2788, 0.4054, 0.7624], ["O", 0.9913, 0.2287, 0.9543], ["O", 0.5397, 0.4354, 0.6118], ["In", 0.6556, 0.347, 0.9042], ["In", 0.6366, 0.942, 0.743], ["O", 0.5061, 0.5607, 0.4662], ["In", 0.5479, 0.1136, 0.6296], ["In", 0.2605, 0.1774, 0.7099], ["Nb", 0.0528, 0.7533, 0.6818], ["O", 0.1254, 0.1448, 0.6641], ["O", 0.3601, 0.0589, 0.6608], ["O", 0.5182, 0.4804, 0.894], ["In", 0.3637, 0.3827, 0.8918], ["O", 0.6872, 0.8149, 0.542], ["In", 0.5792, 0.0776, 0.9209], ["O", 0.9805, 0.9276, 0.9028], ["In", 0.443, 0.4756, 0.6751], ["In", 0.0936, 0.3894, 0.9316], ["In", 0.6056, 0.6394, 0.912], ["Nb", 0.4272, 0.8581, 0.8459], ["In", 0.7578, 0.3689, 0.6545], ["O", 0.2217, 0.6899, 0.4599], ["O", 0.7912, 0.9227, 0.7949], ["O", 0.7209, 0.7036, 0.4602], ["O", 0.0293, 0.4983, 0.4767], ["Nb", 0.7596, 0.4277, 0.8009], ["O", 0.8767, 0.11, 0.7283], ["O", 0.5287, 0.5826, 0.5462], ["O", 0.0646, 0.7009, 0.8767], ["O", 0.2786, 0.3671, 0.6926], ["O", 0.5758, 0.3109, 0.5345], ["O", 0.4057, 0.2291, 0.6084], ["Nb", 0.3558, 0.9, 0.6894], ["O", 0.4568, 0.7305, 0.878], ["O", 0.0239, 0.5202, 0.5793], ["In", 0.1224, 0.1147, 0.5087], ["O", 0.4817, 0.7865, 0.4984], ["O", 0.7126, 0.8456, 0.6382], ["Nb", 0.8698, 0.5909, 0.5802], ["O", 0.3284, 0.0502, 0.8358], ["O", 0.5838, 0.2415, 0.9584], ["O", 0.1715, 0.3215, 0.5968], ["O", 0.3978, 0.3773, 0.9864], ["O", 0.5622, 0.9673, 0.8662], ["O", 0.2405, 0.2679, 0.9176], ["O", 0.7418, 0.026, 0.9535], ["O", 0.2771, 0.4779, 0.533], ["O", 0.8867, 0.681, 0.6844], ["In", 0.6126, 0.1239, 0.5145], ["O", 0.7514, 0.1639, 0.8844], ["O", 0.8635, 0.3649, 0.4385], ["In", 0.4369, 0.1997, 0.8167], ["O", 0.3704, 0.8568, 0.987], ["O", 0.0804, 0.7455, 0.964], ["In", 0.3479, 0.6312, 0.5028], ["O", 0.7068, 0.4953, 0.9495], ["O", 0.2403, 0.5073, 0.9481], ["O", 0.2849, 0.0071, 0.7367], ["O", 0.8308, 0.4456, 0.7405], ["O", 0.7124, 0.7684, 0.73], ["O", 0.7339, 0.187, 0.6293], ["In", 0.5867, 0.2229, 0.7334], ["In", 0.3526, 0.393, 0.5839], ["In", 0.9192, 0.5725, 0.8755], ["O", 0.6471, 0.3019, 0.792], ["O", 0.9441, 0.5156, 0.9431], ["O", 0.5326, 0.0282, 0.5685], ["In", 0.2756, 0.7048, 0.6066], ["O", 0.6473, 0.5639, 0.7908], ["O", 0.3864, 0.8264, 0.638], ["Nb", 0.6249, 0.6983, 0.5091], ["In", 0.7985, 0.9198, 0.5812], ["In", 0.239, 0.0861, 0.8965], ["O", 0.5715, 0.0789, 0.784], ["O", 0.0516, 0.0078, 0.465], ["O", 0.9119, 0.3188, 0.8016]]}, "definitions": "The barrier for holes is the channel's valence edge less the insulator's, and that for electrons is the insulator's conduction edge less the channel's. By our own rule, the glass's valence edge passes over one filled level for every 20 anions, which in oxides usually puts it 0.2 to 0.7 eV under the highest, and with nitrogen can put it further. Its conduction edge passes over up to as many empty levels that are spread over fewer than ten atoms.", "notes_on_the_results": {"why_null": "Most of this design's stacks have no gap, so charge can cross their interfaces and pin the line-up. The mean barriers are left null, as are those of each stack with no gap."}, "run_times": ["r²SCAN and HSE06 on the channel's crystal in our DFT code (8 atoms): 26 s on 16 vCPUs (Intel Xeon).", "melt, quench and vibrations of the glass with PET-MAD, 6 runs (108 atoms): 2,076 to 2,560 s each on 4 vCPUs (AMD EPYC).", "r²SCAN relaxation of the glass in our DFT code, 6 runs (108 atoms): 312 to 765 s each on 16 vCPUs (AMD EPYC, Intel Xeon).", "levels of the glass in our DFT code, once with HSE06 and twice with dielectric-dependent PBE0, 6 runs (108 atoms): 258 to 495 s each on 16 vCPUs (AMD EPYC).", "melt and quench of the insulator on the channel with PET-MAD, 10 runs (228 atoms): 718 to 1,462 s each on 16 vCPUs (AMD EPYC, Intel Xeon).", "r²SCAN relaxation of the stack in our DFT code, 10 runs (228 atoms): 144 to 581 s each on 16 vCPUs (AMD EPYC, Intel Xeon)."]}